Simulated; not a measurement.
{"material": "amorphous SiO₂/largely crystalline HfO₂ with an oxide layer of Zr, at 3.6×10¹⁴ cations/cm²", "family": "thinner and thicker dipole layers between amorphous silica and largely crystalline hafnia", "design": {"dopant": "Zr", "codopant": null, "share": 50, "cations": 4}, "added_cations_1e14_per_cm2": {"Zr": 3.63}, "method": "Learned potentials made this structure. NEP89 quenched the two films, and PET-MAD relaxed them, and then, with every mass set to 25 u, melted the middle of the stack at 5000 K, held it at 3200 K for 4.5 ps, cooled it to 1400 K in 9 ps and then to 100 K, and relaxed it. r²SCAN at 500 eV (PAW, Γ point, dipole correction) then relaxed it for up to 12 steps, towards 0.12 eV/Å. Atoms tagged 0 stayed where the potentials put them, and those tagged 2 moved as one body. The undoped stacks' and crystalline oxides' values were calculated beforehand in the DFT code, with the same PAW files. A threshold shift is the vacuum step of a blank, which is the same stack with a layer of HfO₂, less this stack's. The blank's layer has as many cations as this one. What HSE06 adds to the blank is taken from a blank with eight. No cell was tested for whether bonds still join the silica to the hafnia.", "check_against_measurements": "At this dose the method failed its check. With La, Al and Y, mean shifts from the blank were 0.165 V off, where predicting no shift gives 0.166, though the three came out in the measured order. From the stack with no layer, which wasn't the check's zero, they were 0.05 V off. The measured values were interpolated or scaled from other doses, and the other elements and quantities are unchecked at this one. No measured shift was compared for Zr.", "limits": "There is no silicon channel, gate metal or fixed charge, and the layer was put at the interface by hand. The potentials have no explicit long-range electrostatics. PET-MAD's energies favour large dipoles more than r²SCAN's do, so it probably exaggerates differences between layers. The slab's free faces can set its gap. The melt's height is fixed by an assumed volume for each oxide, which the added thickness mostly repeats.", "note": "This is one small glass. Its step scatters from glass to glass by 0.6 to 1.2 V, depending on the layer, so only the mean of many is a prediction. A state's shares are as the DFT code divides it among the atoms, and another division would give other shares.", "zero_of_the_shifts": "The blank only adds HfO₂ to HfO₂, which should shift nothing, yet its vacuum step lies 0.21 ± 0.05 V from that of the stack with no layer, for an unknown cause. So the zero of these shifts is unsure by about that much, and those from the blank were mostly more negative than the measured ones. This layer's mean shift is negative from the blank and positive from the stack with no layer, so the calculation doesn't show which way it moves a threshold.", "threshold_shift_of_all_cells_V": {"mean": -0.005, "standard_error": 0.066, "cells": 126, "mean_from_the_stack_with_no_layer": 0.207}, "r2SCAN": {"vacuum_step_hafnia_less_silica_eV": -1.785, "slab_gap_eV": 4.117, "highest_filled_state_shares": {"Si": 0.0, "O": 0.95, "Hf": 0.04, "Zr": 0.01}, "lowest_empty_state_shares": {"Si": 0.0, "O": 0.4, "Hf": 0.6, "Zr": 0.0}, "threshold_shift_V": 0.093, "largest_force_left_eV_per_angstrom": 0.099, "dopants": {"Zr": {"effective_coordination_number": 4.5, "oxygen_bond_angstrom": 2.033, "share_of_its_oxygens_on_Si": 0.53, "share_of_its_oxygens_on_Hf": 0.41}}, "Si_O_Si_bridges": 43, "oxygens_on_one_Si": 10, "O_O_bonds": 0}, "structure_from_the_learned_potentials": {"cell_angstrom": [10.5, 10.5, 28.0], "elements": "Si Si O O O Si O Si Si O O Si O O Si O O O O O O Si O O Si Si Si Si O O O Si O O O O Si O Si O O O O O Si O O O Si O O Si O Si O O Si O O O Si O Si O O O O O Si O Si O Hf O Hf O O O O O O O O O Hf Hf Hf Hf O O O O O O O Hf Hf Hf O O O O O Hf Hf O O O O Hf O Hf O O O Hf O Hf Hf O Hf O O Hf O O O O Hf Hf Hf O Hf O O O O O Hf O Hf O O O O O O Zr O O O Zr Zr O Zr O", "tags": "110100111011100001001011010000100110001000000011011111000101111100111011111111111121212121222112112221222221222212122122121212212121112121111222111111111111", "positions_angstrom": [[10.121, 5.54, 12.34], [5.746, 7.531, 9.492], [6.332, 1.3, 5.194], [2.64, 6.279, 13.666], [5.314, 8.679, 8.401], [4.929, 1.329, 6.048], [7.882, 2.804, 11.252], [8.046, 4.264, 10.598], [2.158, 2.307, 12.648], [9.841, 3.925, 6.921], [7.021, 5.36, 11.275], [6.917, 1.569, 11.565], [9.532, 4.731, 11.087], [1.359, 10.039, 5.441], [8.41, 9.022, 7.388], [3.289, 8.158, 5.621], [5.456, 6.79, 6.417], [0.345, 6.804, 11.663], [3.045, 9.826, 7.634], [9.927, 9.384, 6.959], [4.457, 6.631, 10.01], [8.284, 3.799, 7.383], [3.112, 2.427, 9.725], [3.788, 4.849, 17.89], [10.483, 0.13, 6.086], [0.41, 8.41, 11.812], [7.74, 1.018, 5.968], [6.879, 6.454, 7.112], [4.402, 2.863, 6.128], [0.426, 1.409, 6.956], [1.229, 2.843, 11.419], [3.821, 6.833, 6.4], [3.861, 0.31, 5.357], [8.981, 5.436, 16.001], [0.851, 4.84, 17.876], [8.003, 7.577, 6.783], [0.567, 2.962, 7.347], [3.082, 6.84, 7.878], [1.768, 3.342, 9.982], [7.867, 2.301, 6.955], [8.279, 9.181, 8.98], [9.19, 0.723, 5.215], [6.716, 6.516, 8.731], [3.444, 5.372, 5.774], [4.472, 10.071, 8.407], [1.948, 3.514, 6.773], [6.055, 2.933, 15.597], [4.16, 10.47, 9.928], [2.856, 9.693, 6.003], [1.972, 8.779, 11.734], [6.776, 1.411, 13.141], [3.397, 5.755, 9.079], [6.724, 8.164, 10.684], [8.436, 6.417, 14.887], [8.104, 3.951, 8.975], [0.556, 2.949, 8.965], [3.469, 4.04, 6.723], [2.563, 8.95, 15.066], [7.447, 10.14, 6.75], [6.853, 6.487, 14.584], [9.036, 9.034, 13.878], [3.229, 1.228, 12.065], [2.108, 4.794, 13.909], [0.58, 4.719, 13.332], [3.98, 4.497, 8.228], [5.157, 0.792, 7.581], [2.216, 4.96, 9.91], [7.536, 0.207, 10.928], [4.002, 1.417, 10.645], [7.414, 4.981, 6.687], [8.106, 9.252, 10.584], [9.708, 9.039, 10.919], [7.571, 6.724, 18.693], [2.372, 7.47, 18.988], [7.713, 1.353, 18.652], [5.713, 2.56, 19.122], [8.184, 0.433, 16.877], [9.071, 2.625, 15.401], [7.924, 8.624, 12.769], [5.984, 0.126, 18.526], [7.533, 8.191, 17.296], [9.512, 2.572, 19.096], [2.352, 9.502, 22.797], [5.817, 7.834, 19.216], [2.349, 2.818, 21.272], [2.343, 3.634, 17.239], [5.849, 8.067, 21.277], [9.333, 9.202, 17.395], [4.1, 6.664, 20.791], [3.941, 10.295, 17.07], [9.351, 9.498, 22.802], [7.599, 9.186, 20.985], [2.349, 1.442, 22.744], [9.344, 7.907, 19.14], [2.959, 3.633, 13.14], [4.102, 0.153, 22.369], [2.366, 9.003, 17.027], [9.458, 3.876, 17.233], [2.35, 6.692, 22.747], [0.6, 9.185, 20.982], [0.603, 6.664, 20.791], [9.423, 10.493, 18.961], [0.6, 3.935, 20.979], [5.85, 2.819, 21.272], [7.601, 0.151, 22.37], [2.348, 4.25, 22.798], [7.598, 6.666, 20.791], [3.966, 2.392, 17.131], [4.099, 1.414, 20.788], [7.6, 5.402, 22.37], [0.602, 1.414, 20.786], [9.35, 2.818, 21.271], [9.0, 0.068, 14.393], [5.851, 4.247, 22.801], [2.215, 10.386, 18.774], [4.1, 5.402, 22.373], [7.601, 1.414, 20.787], [5.729, 9.29, 17.005], [0.601, 5.401, 22.37], [9.35, 6.689, 22.745], [0.623, 1.135, 18.688], [4.1, 3.936, 20.984], [6.138, 5.545, 18.014], [9.35, 8.068, 21.276], [8.952, 8.0, 15.163], [4.103, 9.188, 20.98], [9.35, 1.438, 22.74], [8.914, 6.084, 13.323], [2.351, 8.068, 21.275], [4.026, 1.073, 18.642], [0.601, 0.153, 22.368], [2.121, 4.358, 15.447], [4.263, 6.626, 18.627], [6.136, 10.194, 15.373], [5.849, 9.496, 22.806], [4.936, 7.759, 12.86], [9.351, 4.248, 22.799], [2.293, 2.494, 19.117], [5.628, 3.657, 17.369], [0.505, 7.903, 17.193], [0.426, 6.575, 18.687], [5.851, 1.436, 22.739], [7.601, 3.936, 20.982], [5.847, 6.687, 22.747], [1.277, 1.64, 13.82], [4.188, 7.81, 17.036], [5.496, 1.953, 10.869], [7.168, 1.398, 15.052], [0.046, 8.823, 13.348], [9.092, 5.41, 18.64], [7.621, 3.113, 17.615], [3.067, 8.145, 13.338], [10.471, 1.271, 15.239], [0.605, 2.411, 16.982], [6.674, 6.926, 12.605], [0.508, 10.384, 16.727]]}, "structure_after_r2SCAN": {"cell_angstrom": [10.5, 10.5, 28.0], "elements": "Si Si O O O Si O Si Si O O Si O O Si O O O O O O Si O O Si Si Si Si O O O Si O O O O Si O Si O O O O O Si O O O Si O O Si O Si O O Si O O O Si O Si O O O O O Si O Si O Hf O Hf O O O O O O O O O Hf Hf Hf Hf O O O O O O O Hf Hf Hf O O O O O Hf Hf O O O O Hf O Hf O O O Hf O Hf Hf O Hf O O Hf O O O O Hf Hf Hf O Hf O O O O O Hf O Hf O O O O O O Zr O O O Zr Zr O Zr O", "tags": "110100111011100001001011010000100110001000000011011111000101111100111011111111111121212121222112112221222221222212122122121212212121112121111222111111111111", "positions_angstrom": [[9.963, 5.379, 12.476], [5.718, 7.509, 9.486], [6.332, 1.3, 5.194], [2.524, 6.097, 13.793], [5.314, 8.679, 8.401], [4.929, 1.329, 6.048], [7.735, 2.708, 11.195], [7.958, 4.189, 10.605], [1.951, 2.189, 12.707], [9.841, 3.925, 6.921], [6.926, 5.284, 11.262], [6.812, 1.494, 11.655], [9.428, 4.579, 11.199], [1.359, 10.039, 5.441], [8.41, 9.022, 7.388], [3.289, 8.158, 5.621], [5.456, 6.79, 6.417], [0.174, 6.666, 11.83], [3.045, 9.826, 7.634], [9.927, 9.384, 6.959], [4.441, 6.609, 10.006], [8.284, 3.799, 7.383], [3.069, 2.409, 9.802], [3.482, 4.591, 18.149], [10.483, 0.13, 6.086], [0.185, 8.267, 12.0], [7.74, 1.018, 5.968], [6.879, 6.454, 7.112], [4.402, 2.863, 6.128], [0.426, 1.409, 6.956], [1.153, 2.868, 11.453], [3.821, 6.833, 6.4], [3.861, 0.31, 5.357], [8.669, 5.127, 16.086], [0.531, 4.619, 18.018], [8.003, 7.577, 6.783], [0.567, 2.962, 7.347], [3.082, 6.84, 7.878], [1.733, 3.339, 10.018], [7.867, 2.301, 6.955], [8.279, 9.181, 8.98], [9.19, 0.723, 5.215], [6.716, 6.516, 8.731], [3.444, 5.372, 5.774], [4.472, 10.071, 8.407], [1.948, 3.514, 6.773], [5.762, 2.655, 15.766], [4.111, 10.448, 9.928], [2.856, 9.693, 6.003], [1.738, 8.679, 11.929], [6.805, 1.336, 13.242], [3.376, 5.743, 9.076], [6.667, 8.12, 10.706], [8.175, 6.15, 14.981], [8.104, 3.951, 8.975], [0.556, 2.949, 8.965], [3.469, 4.04, 6.723], [2.292, 8.743, 15.206], [7.447, 10.14, 6.75], [6.606, 6.225, 14.611], [8.78, 8.784, 14.105], [2.991, 1.096, 12.086], [1.951, 4.629, 14.075], [0.429, 4.576, 13.482], [3.98, 4.497, 8.228], [5.157, 0.792, 7.581], [2.197, 4.953, 9.916], [7.394, 0.126, 10.987], [3.869, 1.337, 10.732], [7.414, 4.981, 6.687], [7.982, 9.212, 10.551], [9.482, 8.894, 11.105], [7.231, 6.499, 18.828], [2.049, 7.226, 19.145], [7.363, 1.118, 18.81], [5.389, 2.324, 19.275], [7.726, 0.156, 17.07], [8.786, 2.318, 15.6], [7.635, 8.421, 13.054], [5.623, -0.106, 18.701], [7.196, 7.966, 17.435], [9.207, 2.328, 19.232], [2.018, 9.224, 22.951], [5.494, 7.576, 19.382], [2.015, 2.54, 21.426], [2.046, 3.434, 17.401], [5.515, 7.789, 21.431], [9.001, 8.974, 17.533], [3.766, 6.386, 20.945], [3.615, 10.082, 17.21], [9.017, 9.221, 22.956], [7.265, 8.908, 21.139], [2.015, 1.164, 22.898], [9.004, 7.67, 19.283], [2.787, 3.434, 13.345], [3.768, -0.125, 22.523], [2.067, 8.77, 17.168], [9.147, 3.631, 17.386], [2.016, 6.415, 22.901], [0.266, 8.908, 21.136], [0.269, 6.387, 20.944], [9.099, 10.261, 19.092], [0.266, 3.658, 21.133], [5.516, 2.541, 21.426], [7.267, -0.126, 22.524], [2.014, 3.973, 22.952], [7.264, 6.388, 20.945], [3.646, 2.171, 17.283], [3.765, 1.137, 20.942], [7.266, 5.124, 22.524], [0.268, 1.136, 20.94], [9.016, 2.54, 21.425], [8.759, -0.206, 14.689], [5.517, 3.969, 22.955], [1.886, 10.144, 18.917], [3.766, 5.124, 22.527], [7.267, 1.136, 20.941], [5.424, 9.113, 17.122], [0.267, 5.124, 22.524], [9.016, 6.411, 22.899], [0.303, 0.899, 18.821], [3.766, 3.658, 21.138], [5.818, 5.35, 18.059], [9.016, 7.79, 21.43], [8.711, 7.709, 15.358], [3.769, 8.911, 21.134], [9.016, 1.16, 22.894], [8.736, 5.88, 13.442], [2.017, 7.791, 21.429], [3.69, 0.844, 18.791], [0.267, -0.125, 22.522], [1.939, 4.242, 15.629], [3.94, 6.405, 18.77], [5.773, 9.978, 15.448], [5.515, 9.218, 22.96], [4.732, 7.658, 12.874], [9.017, 3.971, 22.953], [1.958, 2.254, 19.27], [5.322, 3.429, 17.518], [0.192, 7.69, 17.355], [0.097, 6.35, 18.832], [5.517, 1.158, 22.893], [7.267, 3.658, 21.136], [5.513, 6.41, 22.901], [0.981, 1.514, 13.818], [3.884, 7.6, 17.184], [5.332, 1.861, 11.109], [6.886, 1.15, 15.19], [-0.219, 8.625, 13.534], [8.761, 5.194, 18.739], [7.305, 2.892, 17.802], [2.876, 7.986, 13.469], [10.264, 1.074, 15.333], [0.348, 2.192, 17.093], [6.469, 6.789, 12.663], [0.174, 10.182, 16.864]]}, "run_times": ["melt and quench of 2 cells with the learned potential PET-MAD, 64 runs (156 atoms): 1,876 to 5,556 s each on 4 vCPUs (AMD EPYC, Intel Xeon).", "r²SCAN relaxation, 128 runs (156 atoms): 100 to 693 s each on 16 vCPUs (AMD EPYC, Intel Xeon).", "HSE06 single point, 4 runs (156 atoms): 367 to 879 s each on 16 vCPUs (AMD EPYC, Intel Xeon)."]}